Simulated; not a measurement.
{"formula": "Rb2SrZn3F12", "space_group": "R-3m", "property": "electric field gradients and quadrupole couplings", "method": {"name": "r²SCAN", "program": "dft", "known_error": "In our tests on 74 crystals, none a known magnet or with a U, 83 quadrupole couplings lay typically 10% from the measured ones, but small ones can be far off, and in four salts with nearly degenerate d orbitals Fe's Mössbauer splittings were mostly 1.6 to 3 times too large."}, "notes": ["The gradients are for atoms at rest. Vzz is the tensor's principal value of largest size. A coupling is the size of eQVzz/h, for the isotope's tabulated quadrupole moment Q (Stone, IAEA, INDC(NDS)-0833, 2021). A site's number counts its element's sites in the structure's order.", "The gradients are those of the magnetic state, whose order, uneven filling of the orbitals or slight distortion can give a site a gradient or an asymmetry that the structure's symmetry forbids. Where it makes a site's atoms differ, the largest is given. An NQR line leaves out the hyperfine field of that order, which would split it.", "The remaining notes are on the crystal's structure and ground state.", "Without a U, r²SCAN can turn an insulating oxide or halide with moments into a metal.", "r²SCAN can give a metal moments that are too large, or that the real one lacks, and can choose the wrong order."], "caution": "Some of these results are doubtful; see the notes after them.", "structure": {"cell": {"a": 7.513, "c": 16.692}, "sites": [["Rb", "6c", 0, 0, 0.3917], ["Sr", "3a", 0, 0, 0], ["Zn", "9d", 0.5, 0, 0.5], ["F", "18h", 0.1258, 0.8742, 0.1491], ["F", "18h", 0.1528, 0.8472, 0.7211]], "relaxed_in": "r²SCAN", "starting_structure": "a calculated one from the Alexandria database"}, "values": {"sites": {"Rb": {"Vzz_1e21_V_per_m2": -0.53, "asymmetry": 0.0, "isotope": "87Rb", "quadrupole_coupling_size_MHz": 1.71, "highest_NQR_line_MHz": 0.857}, "Sr": {"Vzz_1e21_V_per_m2": 8.38, "asymmetry": 0.0, "isotope": "87Sr", "quadrupole_coupling_size_MHz": 61.8, "highest_NQR_line_MHz": 10.3}, "Zn": {"Vzz_1e21_V_per_m2": 2.4, "asymmetry": 0.73, "Vzz_axis": "at 15° to its shortest bond (to F)", "isotope": "67Zn", "quadrupole_coupling_size_MHz": 7.09, "highest_NQR_line_MHz": 1.96}, "F1": {"Vzz_1e21_V_per_m2": 12.7, "asymmetry": 0.15}, "F2": {"Vzz_1e21_V_per_m2": 13.5, "asymmetry": 0.14}}}, "ground_state": {"method": "r²SCAN", "program": "dft", "energy_above_hull_meV_per_atom": 19, "magnetic_order": "ferromagnetic", "kind_of_order_is_decided_in_this_method": false}, "notes_on_the_results": {"notes": ["At Rb, Sr, F1 and F2, a coarser mesh of k-points may change the gradient by up to a quarter, or by 0.04 × 10²¹ V/m² where it is small.", "The remaining notes are on the crystal's structure and ground state.", "The magnetic order is undecided, since the lowest states are too close to rank with confidence.", "The ground state's Fermi level lies about 0.3 eV below a gap of about 5.9 eV, with 2 holes between them for every 18 atoms."]}, "run_times": {"this_property": ["r²SCAN single point with electric field gradients, 2 runs (18 atoms, spin-polarised): 29 s (7×7×7 k-mesh) and 65 s (9×9×9 k-mesh) on 16 vCPUs (Intel Xeon)."]}}